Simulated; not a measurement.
{"formula": "Nb3Rh2Au", "space_group": "P4/mmm", "property": "plasma frequency and Fermi velocity", "method": {"name": "r²SCAN", "program": "The DFT code and BoltzTraP2 26.3.1", "known_error": "In our tests on 28 metals, its plasma frequencies missed the measured ones by 13% in the median and were mostly too high, most of all in the magnets Fe and FeSn, at 1.7 and 2.6 times the measured."}, "notes": ["BoltzTraP2 interpolated the bands from 507 irreducible k-points. The sums over the Fermi surface are at 300 K, without spin–orbit coupling. The plasma frequency is Drude's, unscreened. All electrons are taken to have one mean free path λ, which isn't calculated. Correlations that make electrons heavier are left out."], "values": {"plasma_frequency_eV": 5.72, "rms_fermi_velocity_1e5_m_per_s": 4.88, "resistivity_times_mean_free_path_1e-16_ohm_m2": 7.85, "lowest_plasma_frequency_eV": 5.19, "highest_plasma_frequency_eV": 5.96, "resistivity_times_mean_free_path_along_best_axis_1e-16_ohm_m2": 7.01, "resistivity_times_mean_free_path_along_worst_axis_1e-16_ohm_m2": 10.3}, "structure": {"cell": {"a": 2.841, "c": 12.042}, "sites": [["Nb", "1a", 0, 0, 0], ["Nb", "2g", 0, 0, 0.3193], ["Rh", "2h", 0.5, 0.5, 0.1619], ["Au", "1d", 0.5, 0.5, 0.5]], "relaxed_in": "r²SCAN", "starting_structure": "a calculated one from the Alexandria database"}, "ground_state": {"method": "r²SCAN", "program": "dft", "energy_above_hull_meV_per_atom": 13, "magnetic_order": "none"}, "notes_on_the_results": {"notes": ["The plasma frequency is 5.96 eV in the ab plane and 5.19 along c, with a root mean square of 5.72. On their own k-mesh, these sums have 0.85 states per eV and atom at the Fermi level.", "The resistivity times λ is 7.01 × 10⁻¹⁶ Ω m² in the ab plane and 10.3 along c, with a harmonic mean of 7.85."]}, "run_times": {"this_property": ["r²SCAN single point with band energies, 4 runs (6 atoms, 484 k-points): from 15 s (bands at 90 k-points) to 26 s (bands at 320 k-points) on 4 vCPUs (AMD EPYC), summing to 86 s.", "r²SCAN single point with band energies (6 atoms, 484 k-points, bands at 507 k-points): 9 s on 16 vCPUs (AMD EPYC).", "BoltzTraP2, band interpolation and Boltzmann transport, 3 runs (6 atoms, 9 bands): from 12 s (90 irreducible k-points) to 14 s (207 irreducible k-points) on 4 vCPUs (AMD EPYC), summing to 38 s.", "Together these used 11 vCPU-minutes."]}}